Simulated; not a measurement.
{"formula": "Hf4Ni15Al", "space_group": "P4/mmm", "property": "orbital make-up of the electronic states", "method": {"name": "r²SCAN, with Löwdin's projections of the states", "program": "our DFT code", "known_error": "In our tests on 61 crystals, our DFT code and VASP agreed within 0.05 eV on a centre and 1 point on a share nine times in ten, but another choice of orbitals often changes a share by 10 to 60% of itself, and typically moves a centre by 0.1 eV, or by 0.3 for an early metal's d and 0.7 for a metal's p."}, "notes": ["Our DFT code projects the states on free atoms' orbitals, made orthogonal by Löwdin's method, and our own script averages over energy, so counts and shares are approximate.", "A shell's centre is the mean energy of the middle 80% of its filled states, over all its element's atoms, and its marks are the means around their 10% and 90% points. Its count includes its share of the bonds, so a formally empty shell has one too.", "Energies are from the Fermi level, and states are counted down to −12 eV, or −17 for Hf 5d and Al 3p. A shell may have gaps between its marks, so its centre is a mean and needn't be a level. Weight in a distant band can pull a mark far out, and the centre too.", "Densities of states are of both spins, and are converged to about 5%, except beside narrow peaks and in dips. Those at the Fermi level are averaged over about 0.1 eV, so beside a steep edge they take in its tail.", "The rest of the states lies in shells that aren't named, such as most elements' outer s, or in no orbital, as between the atoms. Most metals' empty p shells aren't projected on, so their neighbours' counts and shares take in part of that weight.", "These states are calculated without spin–orbit coupling, which would split Hf 5d."], "caution": "The crystal's structure or ground state is in some doubt; see the notes after the results.", "structure": {"cell": {"a": 3.674, "c": 18.158}, "sites": [["Hf", "2g", 0, 0, 0.192], ["Hf", "2g", 0, 0, 0.3973], ["Ni", "1c", 0.5, 0.5, 0], ["Ni", "2e", 0, 0.5, 0.5], ["Ni", "2h", 0.5, 0.5, 0.1946], ["Ni", "2h", 0.5, 0.5, 0.3986], ["Ni", "4i", 0, 0.5, 0.0917], ["Ni", "4i", 0, 0.5, 0.2962], ["Al", "1a", 0, 0, 0]], "relaxed_in": "r²SCAN", "starting_structure": "a calculated one from the Alexandria database"}, "values": {"filled_shells": {"Hf 5d": {"electrons_per_atom": 3.3, "centre_eV": -3.37, "lower_mark_eV": -5.1, "upper_mark_eV": -1.3}, "Ni 3d": {"electrons_per_atom": 8.9, "centre_eV": -2.11, "lower_mark_eV": -3.7, "upper_mark_eV": -0.8}, "Al 3p": {"electrons_per_atom": 2.4, "centre_eV": -4.2, "lower_mark_eV": -6.9, "upper_mark_eV": -1.6}}, "states_at_the_fermi_level_per_eV_per_atom": 0.23, "mean_states_per_eV_per_atom_in_ranges_from_the_fermi_level": {"−1.5 to 0 eV": 1.47, "−0.3 to 0 eV": 0.4, "0 to 0.3 eV": 0.11, "0 to 1.5 eV": 0.57}, "shares_at_the_fermi_level_percent": {"Ni 3d": 85, "Hf 5d": 5, "Al 3p": 1, "the rest": 9}, "states_at_the_fermi_level_per_eV_per_atom_of_its_element": {"Hf 5d": 0.057, "Ni 3d": 0.26, "Al 3p": 0.06}}, "ground_state": {"method": "r²SCAN", "program": "our DFT code", "energy_above_hull_meV_per_atom": 14, "magnetic_order": "ferromagnetic", "kind_of_order_is_decided_in_this_method": false}, "notes_on_the_results": {"notes": ["Within 1.5 eV of the Fermi level the density of states, per eV and atom and averaged over about 0.1 eV, is highest (2.71) at the lower end of that range. Within 1.5 eV of the Fermi level it is lowest (0.074) at +0.25 eV.", "The remaining notes are on the crystal's structure and ground state.", "The magnetic order is undecided, since the lowest states are too close to rank with confidence. DFT often gives a metal weak moments that the real one lacks, so this one's may not be real."]}, "run_times": {"this_property": ["Our DFT code, r²SCAN single point with density of states (20 atoms, 300 k-points, 1,296-point k-mesh for the density of states, spin-polarised): 4.9 min on 16 vCPUs (Intel Xeon)."]}}